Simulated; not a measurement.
{"formula": "CuScS2", "space_group": "Pnma", "property": "effective masses", "method": {"name": "r²SCAN without spin–orbit coupling or phonons, as the bare bands' conductivity masses, averaged over each edge's carriers at 300 K", "program": "The DFT code and BoltzTraP2 26.3.1", "known_error": "In our tests against HSE06 with spin–orbit coupling, r²SCAN's mean masses were 8% off for the electrons of 12 semiconductors and 13% off for the holes of nine, which were mostly too light."}, "notes": ["A carrier's mass is the harmonic mean over directions.", "The distance to the next band is the least at one k-point, among the states within 0.1 eV of the edge.", "Coordinates of k are in the reciprocal axes of the conventional cell.", "The remaining notes are on the crystal's structure and ground state.", "r²SCAN puts Cu's and Ag's filled d levels too high, so such a compound's gap is typically 0.6 to 1.1 eV too narrow, and can close."], "caution": "The crystal's structure or ground state is in some doubt; see the notes after the results.", "structure": {"cell": {"a": 12.73, "b": 3.758, "c": 6.075}, "sites": [["Cu", "4c", 0.0506, 0.25, 0.1165], ["Sc", "4c", 0.3668, 0.25, -0.0073], ["S", "4c", 0.0413, 0.25, 0.7354], ["S", "4c", 0.212, 0.25, 0.271]], "relaxed_in": "r²SCAN", "starting_structure": "a guess, made by putting other elements into another crystal's structure, and relaxing or resizing it with learned potentials"}, "values": {"electron_mass_mₑ": 1.1, "electron_masses_by_direction_mₑ": {"along b": 0.48, "along c": 2.0, "along a": 4.5}, "electron_density_of_states_mass_mₑ": 2.2, "effective_density_of_conduction_states_at_300_K_per_cm3": 8.3e+19, "conduction_bottom_at": "near k = (0, 0, 0.4)", "distance_to_the_next_conduction_band_eV": 0.0, "hole_mass_mₑ": 0.92, "hole_masses_by_direction_mₑ": {"along b": 0.72, "along c": 0.88, "along a": 1.3}, "hole_density_of_states_mass_mₑ": 0.95, "effective_density_of_valence_states_at_300_K_per_cm3": 2.3e+19, "valence_top_at": "Γ", "distance_to_the_next_valence_band_eV": 0.0}, "ground_state": {"method": "r²SCAN", "program": "dft", "energy_above_hull_meV_per_atom": 12, "magnetic_order": "none"}, "notes_on_the_results": {"notes": ["The remaining notes are on the crystal's structure and ground state.", "The crystal lies 12 meV per atom above another structure of this formula, a measured one (COD 1527295) in space group P3m1."]}, "run_times": {"this_property": ["r²SCAN single point with band energies, 5 runs (16 atoms, 30 k-points): from 9 s (bands at 48 k-points) to 36 s (bands at 320 k-points) on 16 vCPUs (AMD EPYC), summing to 2.0 min.", "r²SCAN single point with band energies, 2 runs (16 atoms, 30 k-points): 9 s (bands at 1 k-point) and 15 s (bands at 26 k-points) on 4 vCPUs (AMD EPYC).", "BoltzTraP2, band interpolation and Boltzmann transport (16 atoms, 9 bands, 545 irreducible k-points): 21 s on 4 vCPUs (AMD EPYC).", "Together these used 36 vCPU-minutes."]}}